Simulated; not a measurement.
{"formula": "Y3Ru3Ge2Si", "space_group": "P-62m", "property": "relaxed structure and formation energy", "method": {"name": "r²SCAN", "program": "dft", "known_error": "On alloys and other crystals with few anions or none in our tests, it missed measured formation enthalpies by 0.05 eV per atom and volumes by 1.5% on average. Its competing phases and elements may have used any of our builds. Put on one zero, their energies agreed within 0.13 meV per atom in nine of ten, but about one magnetic run in fifty ended in another state."}, "notes": ["A learned potential took the relaxation's first steps, and DFT finished it. No distortion of lower symmetry was looked for, except any that an order of spins or orbitals brings, so the crystal may be unstable against one.", "The hull is built from a list of measured and predicted phases of these elements, in the same method. Most of those were relaxed by a learned potential and then loosely by DFT, which in a few left the potential's cell as it was.", "In our tests the cohesive energies of 22 transition metals missed by 0.4 eV per atom on average, and a compound carries its elements' errors in proportion.", "The states at the Fermi level are averaged over about 0.1 eV.", "Our list of phases has no other structure of this formula, so none was compared."], "values": {"formation_energy_eV_per_atom": -0.821, "energy_above_hull_meV_per_atom": 15, "cohesive_energy_eV_per_atom": 5.67, "band_gap_eV": 0.0, "states_at_fermi_level_per_eV_per_atom": 0.28, "unenhanced_sommerfeld_coefficient_mJ_per_K2_per_mol_of_atoms": 0.65, "density_g_per_cm3": 7.61, "volume_Å3_per_atom": 18.03, "magnetic_order": "none", "dimensions_of_bonding": 3, "is_polar": false, "nearest_neighbours_Å": {"Ru–Si": 2.48, "Ru–Ge": 2.83, "Y–Ge": 2.85}, "neighbours": {"Y": "4 Ge at 2.85 Å, 1 Si at 2.87 Å, 6 Ru (4 at 3.07 and 2 at 3.20 Å) and 2 Y at 3.58 Å", "Ru": "2 Si at 2.48 Å (93° apart), 2 Ge at 2.83 Å, 2 Ru at 2.96 Å and 6 Y (4 at 3.07 and 2 at 3.20 Å)", "Ge": "3 Ru at 2.83 Å and 6 Y at 2.85 Å", "Si": "6 Ru at 2.48 Å and 3 Y at 2.87 Å"}, "shortest_distances_of_other_pairs_Å": {"Ge–Ge": 3.58, "Si–Si": 3.58}, "lowest_mixture_of_other_formulas": [{"formula": "YRuGe", "space_group": "I4/mmm", "share_of_atoms": 0.467, "formation_energy_eV_per_atom": -0.809, "structure_is_from": "OQMD"}, {"formula": "YRu2Si2", "space_group": "I4/mmm", "share_of_atoms": 0.278, "formation_energy_eV_per_atom": -0.97, "structure_is_from": "the Materials Project"}, {"formula": "Y4Ge3", "space_group": "I-43d", "share_of_atoms": 0.156, "formation_energy_eV_per_atom": -1.013, "structure_is_by_analogy": true}, {"formula": "YRu2", "space_group": "P6_3/mmc", "share_of_atoms": 0.1, "formation_energy_eV_per_atom": -0.314, "structure_is_from": "the Materials Project"}], "energy_above_that_mixture_meV_per_atom": 15}, "structure": {"cell": {"a": 7.233, "c": 3.582}, "sites": [["Y", "3f", 0.3962, 0, 0], ["Ru", "3g", 0.7636, 0, 0.5], ["Ge", "2d", "1/3", "2/3", 0.5], ["Si", "1a", 0, 0, 0]], "relaxed_in": "r²SCAN", "before_relaxation": {"source": "a guess, made by putting other elements into another crystal's structure, and relaxing or resizing it with learned potentials", "space_group": "P-62m", "cell": {"a": 7.132, "c": 3.683}, "sites": [["Y", "3f", 0.3991, 0, 0], ["Ru", "3g", 0.7637, 0, 0.5], ["Ge", "2d", "1/3", "2/3", 0.5], ["Si", "1a", 0, 0, 0]]}}, "notes_on_the_results": {"notes": ["The formation energy is relative to hcp Y (ferromagnetic in r²SCAN, unlike the real metal; the moments lower that metal by about 40 meV per Y atom), hcp Ru, diamond Ge and diamond Si.", "The relaxed crystal is itself among the listed phases, one built by analogy with a form of Sc₃Ru₃Ge₂Si.", "No lower state came from starting with parallel spins. The first, coarse run had moments, which died in the relaxation."]}, "run_times": {"relaxation_and_ground_state": ["The learned potential PET-MAD, first guess at the structure, which DFT may not use (9 atoms): 15 s on 4 vCPUs (AMD EPYC).", "r²SCAN single point, 5 runs (9 atoms): from 12 s (250 k-points, light settings) to 21 s (250 k-points, spin-polarised, light settings) on 4 vCPUs (AMD EPYC), summing to 88 s.", "r²SCAN relaxation, 2 runs (9 atoms, 270 k-points, spin-polarised, 6 steps): 18 to 22 s each on 16 vCPUs (AMD EPYC).", "r²SCAN single point with band energies (9 atoms, 396 k-points, bands at 132 k-points): 10 s on 16 vCPUs (AMD EPYC).", "Together these used 20 vCPU-minutes."]}}